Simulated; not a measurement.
{"property": "how strain changes a hop's barrier", "host": "zinc-blende ZnTe", "formula": "ZnTe", "defect": "P on a site of Te paired with a vacancy of Te", "symbol": "P_Te–v_Te", "method": "Plane-wave PAW DFT, in a supercell of 256 sites with one k-point away from Γ, Gaussian smearing of 0.01 eV and no symmetry, at 0 K and without vibrations, dispersion or spin–orbit coupling. The starts are the lowest form and the highest saddle of the lowest path for long-range travel that a search with elastic bands had found in r²SCAN, without strain and with an older build. That path keeps the vacancy within 6.0 Å of the guest. r²SCAN relaxed the atoms to 0.005 eV/Å without strain, and to 0.01 at each strain of the series. The saddle, to twice those forces, came from a minimum-mode search that tested its curvature and order once but not its ends, and was mostly followed by relaxations across that mode and our own Newton steps along it. HSE06 and PBEsol each moved the atoms again, without strain. Each method has its own lattice and elastic constants, and its cutoff's middle is 450 eV in r²SCAN, 390 eV in HSE06 and 390 eV in PBEsol. Each relaxed cell was searched for lower electronic states. A strained one starts from the unstrained structure and magnetic order, so another form may come lower under strain. Dipoles come from the stress less the perfect supercell's, averaged over the defect's own symmetry. Charged formation energies have Kumagai and Oba's correction, with r²SCAN's static permittivity and its slope in the strain. Their dipoles take the band edge's own slope, in place of the program's estimated offset. A barrier is a plain difference of energies.", "known_error": "This kind missed its check against measurements. The main methods missed five measured migration volumes, all small, by 93% of their mean size on average. Only one was in a host with a gap, germanium, where r²SCAN has the right sign but over twice the size. No saddle's anisotropy was checked. A migration volume can depend on the supercell's size, mostly in oxides and Ge. In r²SCAN a larger supercell changed 13 of 77 migration volumes by over 10% and 0.5 Å³, with a median of 19% among those. Ten of them were among the 32 in oxides, and two among the five in Ge.", "definitions": "Strain and stress are positive in tension. The conventional cell's a lies along x and its b in the plane of x and y, and tensors are listed as xx, yy, zz, yz, xz and xy. The elastic dipole is minus the formation energy's slope in the strain, with the atoms' chemical potentials fixed. The relaxation volume is that energy's slope in the pressure, where 1 Å³ is 6.24 meV/GPa. It's the crystal's change of volume at a fixed number of sites. An atom's listed neighbours are only its nearest, and may leave out bonds that are over about a tenth longer. So these volumes and the series leave out the new site that a vacancy's atom may take elsewhere, which its formation volume and enthalpy would include. A charged defect's values depend on where its electrons go, and have the Fermi level tied to the valence band's top unless they name the conduction band. Where a strain splits either edge, dipoles and slopes take its mean. The barrier is the saddle's energy over the lowest form's, which needn't lie beside it, and leaves out the defect's formation. The migration dipole is the saddle's less the mean over the lowest form's orientations, and a positive migration volume means that pressure raises the barrier. Under biaxial strain the crystal is a film on the named plane with a free face, and under uniaxial stress a bar along the named direction with free sides, both by linear elasticity. Slopes are for the printed orientation under each equivalent plane or direction. The series takes at each sign the one that lowers the energy most, as if the defect could turn, and does so for the form and the saddle separately, so it gives the easiest copy of this hop, which needn't be enough for long-range travel. The barrier's slopes hold only while a strain splits the lowest form's orientations by less than kT.", "notes": ["This charge needn't be the stable one at a given Fermi level.", "The series has no value for the saddle at a biaxial strain of +2%, since the search left this saddle."], "host_crystal": {"space_group": "F-43m", "a_b_c_Å": {"r²SCAN": [6.114, 6.114, 6.114], "HSE06": [6.146, 6.146, 6.146], "PBEsol": [6.066, 6.066, 6.066]}, "volume_per_atom_Å3": {"r²SCAN": 28.57, "HSE06": 29.02, "PBEsol": 27.9}, "bulk_modulus_GPa": {"r²SCAN": 50, "HSE06": 48, "PBEsol": 50}, "elastic_constants_in_r²SCAN_GPa": {"C11": 72, "C12": 39, "C44": 34}, "band_gap_eV": {"r²SCAN": 1.8, "HSE06": 2.16, "PBEsol": 1.24}, "gap_under_pressure_meV_per_GPa": {"r²SCAN": 101.0, "HSE06": 109.3, "PBEsol": 94.1}}, "lowest_form": {"charge": 1, "net_spin_μB": 0, "structure_in_r²SCAN": {"point_group_within_0.04_Å": "m", "in_words": "One P has 4 Zn at 2.27 to 2.34 Å, and lies on a site of Te, which in the perfect crystal has 4 neighbours at a mean 2.65 Å. A site of Te, which in the perfect crystal has 4 neighbours at a mean 2.65 Å, is empty, with 4 Zn at 3.29 to 3.34 Å from its middle. The host's other largest moves are Zn by 0.74 Å, Zn by 0.65 Å, Zn by 0.65 Å and Zn by 0.65 Å.", "nearest_atoms_Å": ["P -1.56 -1.56 -0.01", "Zn -0.49 -0.49 1.68", "Zn -0.18 -2.92 -1.29", "Zn -2.92 -0.17 -1.29", "Zn -2.90 -2.90 1.35", "Zn -0.36 3.44 -1.90", "Zn 3.44 -0.36 -1.90", "Zn 3.46 3.46 1.92"]}, "Bader_charges_and_volumes_in_r²SCAN": "P -0.87 e and 29.3 Å³; the perfect host's Te -0.61 e and 40.1 Å³; the perfect host's Zn +0.61 e and 17.0 Å³", "elastic_dipole_eV": {"r²SCAN": [1.8, 1.8, 1.2, 0.0, 0.0, 0.6], "HSE06": [2.1, 2.1, 1.5, 0.0, 0.0, 0.6], "PBEsol": [2.1, 2.1, 1.6, 0.0, 0.0, 0.5]}, "relaxation_volume_Å3": {"r²SCAN": 5.2, "HSE06": 6.4, "PBEsol": 6.1}, "relaxation_volume_with_the_Fermi_level_at_the_conduction_band_Å3": {"r²SCAN": 21.3, "HSE06": 23.9, "PBEsol": 21.1}}, "saddle": {"charge": 1, "net_spin_μB": 0, "structure_in_r²SCAN": {"point_group_within_0.04_Å": "mm2", "in_words": "One P lies between the sites, with 1 Zn at 2.27 Å and 4 Zn at 2.64 Å. A site of Te, which in the perfect crystal has 4 neighbours at a mean 2.65 Å, is empty, with 2 Zn at 2.46 Å, 1 Zn at 2.72 Å and 1 Zn at 3.30 Å from its middle. A second has the same distances. The host's other largest moves are Zn by 0.65 Å, Zn by 0.65 Å, Zn by 0.60 Å and Zn by 0.60 Å.", "nearest_atoms_Å": ["P 0.00 0.00 -0.41", "Zn 0.00 0.00 1.86", "Zn 0.16 -2.48 -1.30", "Zn 2.48 -0.16 -1.30", "Zn -2.48 0.17 -1.30", "Zn -0.17 2.48 -1.30", "Zn -3.42 -3.42 2.14", "Zn 3.42 3.42 2.14"]}, "Bader_charges_and_volumes_in_r²SCAN": "P -0.99 e and 31.8 Å³", "elastic_dipole_eV": {"r²SCAN": [-7.6, -7.6, 4.2, 0.0, 0.0, 1.3], "HSE06": [-7.3, -7.3, 4.3, 0.0, 0.0, 1.3], "PBEsol": [-7.8, -7.8, 3.4, 0.0, 0.0, 1.2]}, "relaxation_volume_Å3": {"r²SCAN": -11.8, "HSE06": -11.5, "PBEsol": -13.0}, "relaxation_volume_with_the_Fermi_level_at_the_conduction_band_Å3": {"r²SCAN": 4.3, "HSE06": 6.0, "PBEsol": 2.1}}, "hop": {"largest_moves_between_its_ends": "P by (3.1, 3.1, 0.0) Å, Zn by (1.0, 1.0, 0.0) Å and Zn by (-0.5, 0.6, -0.6) Å", "barrier_eV": {"r²SCAN": 2.47, "HSE06": 2.42, "PBEsol": 2.21}, "migration_dipole_eV": {"r²SCAN": [-9.2, -9.2, 2.6, 0.0, 0.0, 1.3], "HSE06": [-9.2, -9.2, 2.4, 0.0, 0.0, 1.3], "PBEsol": [-9.7, -9.7, 1.5, 0.0, 0.0, 1.2]}, "migration_volume_Å3": {"r²SCAN": -17.0, "HSE06": -17.9, "PBEsol": -19.1}, "slopes_of_the_barrier": {"meV_per_%_of_biaxial_strain": {"(0 0 1)": {"r²SCAN": 213, "HSE06": 209, "PBEsol": 211}, "(0 1 0), (1 0 0)": {"r²SCAN": -34, "HSE06": -31, "PBEsol": -26}}, "meV_per_%_of_strain_under_uniaxial_stress": {"[1 1 0]": {"r²SCAN": 93, "HSE06": 89, "PBEsol": 92}, "[1 -1 0]": {"r²SCAN": 119, "HSE06": 116, "PBEsol": 117}, "[1 0 -1], [0 1 1], [0 1 -1], [1 0 1]": {"r²SCAN": -17, "HSE06": -15, "PBEsol": -13}}}, "classical_rates_with_an_assumed_prefactor_of_1e13_per_s": {"at_400_°C": {"log10_of_hops_per_s": {"r²SCAN": -5.5, "HSE06": -5.1, "PBEsol": -3.5}, "factor_at_1_GPa_of_pressure": {"r²SCAN": 6.2, "HSE06": 6.9, "PBEsol": 7.8}, "range_of_the_methods_in_decades": 2.0}}}, "agreement_of_the_methods": "Each of the defect's volumes and slopes has 3 methods. Of the 10 that aren't close to zero, they agree on every sign, and their range is a median 12% of the largest size.", "series_in_r²SCAN": {"hydrostatic_pressure": {"volume_change_%": [-1.5, 0.0, 1.5], "pressure_GPa": [0.77, 0.0, -0.72], "lowest_form": {"mean_distance_from_P_to_its_4_nearest_Zn_Å": [2.305, 2.314, 2.324], "mean_distance_from_an_empty_site_of_Te_to_its_neighbours_Å": [3.27, 3.307, 3.34]}, "saddle": {"mean_distance_from_P_to_its_1_nearest_Zn_Å": [2.261, 2.268, 2.274], "mean_distance_from_an_empty_site_of_Te_to_its_neighbours_Å": [2.709, 2.735, 2.76]}, "barrier_eV": [2.39, 2.474, 2.549]}, "biaxial_strain_on_(0 0 1)_unless_another_is_named": {"strain_%": [-2.0, -1.0, 0.0, 1.0, 2.0], "stress_GPa": [-1.47, -0.71, 0.0, 0.66, 1.27], "volume_change_per_unit_strain": 0.91, "lowest_form": {"plane": ["(0 1 0)", "(0 1 0)", null, "(0 0 1)", "(0 0 1)"], "mean_distance_from_P_to_its_4_nearest_Zn_Å": [2.302, 2.308, 2.314, 2.319, 2.323], "mean_distance_from_an_empty_site_of_Te_to_its_neighbours_Å": [3.266, 3.286, 3.307, 3.33, 3.354]}, "saddle": {"plane": ["(0 0 1)", "(0 0 1)", null, "(0 1 0)", null], "mean_distance_from_P_to_its_1_nearest_Zn_Å": [2.274, 2.27, 2.268, 2.273, null], "mean_distance_from_an_empty_site_of_Te_to_its_neighbours_Å": [2.701, 2.717, 2.735, 2.753, null]}, "barrier_eV": [2.044, 2.262, 2.474, 2.442, null]}, "uniaxial_stress_along_[1 1 0]_unless_another_is_named": {"strain_%": [-1.0, 0.0, 1.0], "stress_GPa": [-0.69, 0.0, 0.66], "volume_change_per_unit_strain": 0.45, "lowest_form": {"direction": ["[1 0 -1]", null, "[1 1 0]"], "mean_distance_from_P_to_its_4_nearest_Zn_Å": [2.311, 2.314, 2.315], "mean_distance_from_an_empty_site_of_Te_to_its_neighbours_Å": [3.297, 3.307, 3.319]}, "saddle": {"direction": ["[1 -1 0]", null, "[1 0 -1]"], "mean_distance_from_P_to_its_1_nearest_Zn_Å": [2.268, 2.268, 2.271], "mean_distance_from_an_empty_site_of_Te_to_its_neighbours_Å": [2.729, 2.735, 2.742]}, "barrier_eV": [2.356, 2.474, 2.466]}}, "run_times": ["r²SCAN relaxation and search for lower states of the perfect supercell, in the DFT code (256 atoms): 494 s on 32 vCPUs (AMD EPYC).", "r²SCAN relaxation and search for lower states, in the DFT code (255 atoms): 728 s on 32 vCPUs (AMD EPYC 9755).", "r²SCAN relaxations and searches for lower states under strain of the perfect supercell, in the DFT code, 6 runs (256 atoms): 1,006 to 2,135 s each on 32 vCPUs (AMD EPYC 9755, Intel Xeon 6975P-C).", "r²SCAN relaxations and searches for lower states under strain, in the DFT code (255 atoms): 5,348 s on 32 vCPUs (AMD EPYC 9755).", "r²SCAN saddle search and search for lower states, in the DFT code (255 atoms): 3,008 s on 32 vCPUs (AMD EPYC 9755).", "r²SCAN saddle searches and searches for lower states under strain, in the DFT code (255 atoms): 10,060 s on 32 vCPUs (Intel Xeon 6975P-C).", "HSE06 relaxation and search for lower states of the perfect supercell, in the DFT code (256 atoms): 110 s on one H100.", "HSE06 relaxation and search for lower states, in the DFT code (255 atoms): 117 s on one H100.", "HSE06 saddle search and search for lower states, in the DFT code (255 atoms): 129 s on one H100.", "PBEsol relaxation and search for lower states of the perfect supercell, in the DFT code (256 atoms): 418 s on 32 vCPUs (AMD EPYC 9755).", "PBEsol relaxation and search for lower states, in the DFT code (255 atoms): 488 s on 32 vCPUs (AMD EPYC 9755).", "PBEsol saddle search and search for lower states, in the DFT code (255 atoms): 469 s on 32 vCPUs (AMD EPYC 9755)."]}